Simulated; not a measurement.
{"formula": "FeV(PO4)2", "space_group": "P2_1/m", "property": "band gap", "method": {"name": "HSE06, without phonons or spin–orbit coupling", "program": "dft", "known_error": "In our tests on 44 magnetic insulators of 3d metals, HSE06 missed the measured gap, mostly an edge of absorption, by 0.7 eV on average, and was usually too wide."}, "notes": ["Whether the gap is direct is judged in the zone of the magnetic cell, which is twice as large as the crystal's primitive cell and folds its bands.", "HSE06 can hold up moments and open a false gap in a compound that is really a metal, as many with one d electron or a mixed valence are.", "The remaining notes are on the crystal's structure and ground state.", "r²SCAN+U can choose the wrong magnetic order, or give one to a crystal that really has none."], "structure": {"cell": {"a": 4.838, "b": 5.807, "c": 9.9, "beta": 90.43}, "sites": [["Fe", "2e", 0.036, 0.25, 0.2722], ["V", "2e", 0.4737, 0.25, 0.7695], ["P", "2e", 0.5895, 0.25, 0.0969], ["P", "2e", 0.9066, 0.25, 0.5942], ["O", "2e", 0.2136, 0.25, 0.6215], ["O", "2e", 0.2811, 0.25, 0.1213], ["O", "2e", 0.6461, 0.25, 0.9466], ["O", "2e", 0.8448, 0.25, 0.4445], ["O", "4f", 0.2416, 0.5456, 0.3313], ["O", "4f", 0.2623, 0.545, 0.8296]], "relaxed_in": "r²SCAN+U (U = 2.5 eV on Fe and 1 eV on V)", "starting_structure": "a calculated one from the Alexandria database"}, "values": {"band_gap_eV": 2.25, "gap_type": "indirect", "least_direct_gap_eV": 2.34, "sizes_of_the_largest_moments_within_atomic_spheres_μB": {"Fe": 4.01, "V": 1.5}}, "ground_state": {"method": "r²SCAN+U", "program": "dft", "energy_above_hull_meV_per_atom": 22, "band_gap_eV": 1.08, "magnetic_order": "antiferromagnetic"}, "run_times": {"this_property": ["HSE06 single point with band energies (48 atoms, 18 k-points, bands at 7 k-points, spin-polarised): 83 s on 32 vCPUs (AMD EPYC)."]}}